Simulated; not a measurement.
{"material": "amorphous Fe₇₃B₁₄Si₁₃", "nominal_atomic_percent": {"B": 14.0, "Fe": 73.0, "Si": 13.0}, "how_its_cells_were_made": "The learned potential PET-OMat-S 1.0 cooled 4 melts of about 100 atoms (starting temperature 2500 to 2700 K) at 68 to 74 K/ps, with its pressure corrected to DFT's, to 45% of their starting temperature, and then to 300 K in a few ps. VASP, in r²SCAN at one k-point, with collinear spin from a ferromagnetic start, then relaxed each glass's atoms and volume at 0 K. So fast a quench leaves more disorder than a real glass has, and the composition may really crystallise or unmix.", "cell": "Number 1 of 4. One cell's values scatter about the glass's.", "atoms_in_the_cell": {"B": 14, "Fe": 73, "Si": 13}, "structure": {"method": "A learned potential's quench, relaxed in r²SCAN by VASP.", "cubic_cell_side_angstrom": 10.293, "positions_angstrom": {"B": [[3.29, 4.55, 5.92], [6.14, 9.87, 2.8], [10.29, 9.71, 3.76], [9.16, 6.3, 9.7], [3.25, 1.54, 5.1], [4.29, 1.62, 1.16], [8.66, 4.65, 7.38], [9.4, 1.32, 1.9], [6.41, 0.18, 4.4], [4.81, 8.05, 4.93], [2.95, 9.76, 2.93], [9.52, 6.25, 4.42], [0.47, 3.44, 10.25], [6.75, 9.03, 9.91]], "Fe": [[4.9, 7.92, 0.29], [5.53, 3.49, 8.8], [4.25, 5.43, 7.48], [3.45, 5.95, 2.59], [5.36, 1.81, 5.16], [7.09, 0.82, 9.04], [7.81, 9.24, 7.62], [3.38, 1.54, 2.93], [7.3, 6.73, 0.12], [4.34, 1.59, 9.45], [7.88, 5.19, 5.48], [4.35, 3.72, 1.42], [8.33, 6.66, 7.89], [9.84, 1.61, 4.12], [1.59, 2.79, 4.59], [6.58, 7.97, 3.95], [0.67, 6.05, 2.76], [8.88, 8.6, 9.66], [9.63, 3.09, 6.2], [5.87, 1.78, 2.82], [3.65, 0.29, 6.77], [7.68, 0.9, 5.96], [2.78, 8.86, 8.84], [9.89, 7.26, 1.09], [2.33, 2.36, 0.57], [2.47, 7.39, 0.85], [1.83, 0.04, 4.56], [0.83, 2.54, 8.51], [5.44, 10.24, 0.92], [4.41, 10.0, 4.36], [9.55, 4.21, 3.83], [1.74, 5.33, 4.71], [8.08, 2.78, 2.38], [4.45, 8.32, 2.6], [5.93, 9.47, 6.2], [0.27, 2.97, 1.91], [8.18, 0.06, 3.47], [6.8, 4.4, 1.19], [6.18, 6.9, 6.08], [2.79, 7.98, 4.5], [3.08, 10.06, 0.84], [0.75, 7.04, 9.13], [5.06, 9.71, 8.71], [6.1, 4.49, 3.59], [10.29, 4.8, 8.69], [8.09, 5.96, 2.74], [9.65, 9.6, 1.66], [7.85, 4.61, 9.34], [5.52, 4.05, 5.99], [5.92, 7.47, 8.45], [0.55, 7.82, 4.95], [8.38, 7.75, 5.57], [7.48, 2.97, 7.27], [1.73, 5.12, 0.57], [7.26, 8.45, 1.69], [3.9, 3.59, 4.17], [1.2, 0.72, 2.33], [10.12, 5.75, 6.35], [7.72, 0.46, 1.02], [0.13, 1.03, 10.28], [4.0, 8.06, 6.84], [1.29, 1.35, 6.49], [5.03, 5.48, 10.03], [3.5, 2.71, 6.92], [1.37, 8.51, 2.6], [2.05, 6.63, 6.89], [2.91, 3.95, 9.07], [9.14, 8.02, 3.32], [9.79, 9.98, 5.83], [9.39, 4.86, 0.95], [0.4, 9.9, 8.31], [8.67, 2.62, 10.16], [4.23, 6.06, 4.86]], "Si": [[2.2, 3.95, 2.63], [5.78, 6.41, 2.04], [6.53, 5.26, 7.66], [10.03, 8.01, 7.22], [0.97, 9.06, 0.15], [2.32, 0.89, 8.8], [9.19, 1.3, 7.89], [3.17, 6.59, 9.09], [5.59, 1.47, 7.41], [1.48, 4.05, 6.85], [7.6, 2.88, 4.7], [6.26, 2.27, 0.48], [1.82, 9.12, 6.57]]}}, "density": {"method": "The volume that VASP's r²SCAN gave after the learned potential's quench.", "known_error": "Against 31 measured amorphous metals it was 3% high on average, and its root-mean-square error in a change was 9%.", "g_per_cm3": 6.99}}